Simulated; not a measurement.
{"formula": "BaZr4N6", "space_group": "Cmcm", "property": "band gap", "method": {"name": "HSE06, without phonons or spin–orbit coupling, but for the values that name the coupling", "program": "dft", "known_error": "In our tests on 150 semiconductors to which it gave 1 to 4 eV, HSE06 missed the measured gap by 0.3 eV on average, and was up to about 1 eV too narrow in ionic ones."}, "notes": ["Coordinates of k are in the reciprocal axes of the conventional cell."], "values": {"band_gap_eV": 1.26, "gap_type": "direct", "valence_top_at": "zone-boundary point k = (0, 1, 0)", "conduction_bottom_at": "zone-boundary point k = (0, 1, 0)", "least_direct_gap_eV": 1.26, "band_gap_with_spin_orbit_eV": 1.25}, "structure": {"cell": {"a": 3.27, "b": 10.889, "c": 17.207}, "sites": [["Ba", "4c", 0, 0.1518, 0.25], ["Zr", "8f", 0, 0.1011, 0.6363], ["Zr", "8f", 0, 0.3687, 0.5455], ["N", "4a", 0, 0, 0], ["N", "4c", 0, 0.8436, 0.25], ["N", "8f", 0, 0.2634, 0.0788], ["N", "8f", 0, 0.4761, 0.6439]], "relaxed_in": "r²SCAN", "starting_structure": "a calculated one from the Alexandria database"}, "ground_state": {"method": "r²SCAN", "program": "dft", "energy_above_hull_meV_per_atom": 13, "band_gap_eV": 0.78, "magnetic_order": "none"}, "notes_on_the_results": {"notes": ["The gap with spin–orbit coupling is HSE06's, less the 0.01 eV that the coupling takes from the gap in r²SCAN on this structure."]}, "run_times": {"this_property": ["HSE06 single point with band energies (22 atoms, 54 k-points, bands at 5 k-points): 41 s on 16 vCPUs (AMD EPYC).", "r²SCAN+SOC single point with band energies (22 atoms, 48 k-points, with a search for the band edges over many further k-points): 32 s on 16 vCPUs (AMD EPYC).", "Together these used 19 vCPU-minutes.", "Of these, the runs added for a study of the band edges with spin–orbit coupling (methods run: r²SCAN+SOC) used 8.5 vCPU-minutes.", "A calculation may also rest on runs that weren't added for it."]}}